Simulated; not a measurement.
{"formula": "ZnSbN", "space_group": "Cm", "property": "relaxed structure and formation energy", "method": {"name": "r²SCAN+rVV10", "program": "dft", "known_error": "On layered crystals in our tests, it missed measured formation enthalpies by 0.08 eV per atom and volumes by 1.9% on average."}, "notes": ["A learned potential took the relaxation's first steps, and DFT finished it. No distortion of lower symmetry was looked for, except any that an order of spins or orbitals brings, so the crystal may be unstable against one.", "The values with spin–orbit coupling rest on a further run, with no atom moved. All the others leave it out.", "The hull is built from a list of measured and predicted phases of these elements, in the same method. Most of those were relaxed by a learned potential and then loosely by DFT, which in a few left the potential's cell as it was.", "The states at the Fermi level are averaged over about 0.1 eV.", "A label such as Zn1 counts that element's sites, in the structure's order.", "The formation energy is relative to hcp Zn, rhombohedral Sb and N₂ molecules.", "Our list of phases has no other structure of this formula, so none was compared."], "caution": "Some of these results are doubtful; see the notes after them.", "structure": {"cell": {"a": 7.867, "b": 3.276, "c": 11.114, "beta": 102.21}, "sites": [["Zn", "2a", 0, 0, 0], ["Zn", "2a", 0.3201, 0, 0.1228], ["Sb", "2a", 0.0753, 0, 0.2567], ["Sb", "2a", 0.2448, 0, 0.8661], ["N", "2a", 0.3815, 0, 0.5638], ["N", "2a", 0.5163, 0, 0.5521]], "relaxed_in": "r²SCAN+rVV10", "before_relaxation": {"source": "a calculated one from the Alexandria database", "space_group": "Cm", "cell": {"a": 7.917, "b": 3.379, "c": 13.401, "beta": 102.31}, "sites": [["Zn", "2a", 0, 0, 0], ["Zn", "2a", 0.3226, 0, 0.1031], ["Sb", "2a", 0.0747, 0, 0.2157], ["Sb", "2a", 0.2478, 0, 0.8875], ["N", "2a", 0.3278, 0, 0.5346], ["N", "2a", 0.4567, 0, 0.5878]]}}, "values": {"formation_energy_eV_per_atom": 0.052, "energy_above_hull_meV_per_atom": 110, "cohesive_energy_eV_per_atom": 3.04, "band_gap_eV": 0.0, "states_at_fermi_level_per_eV_per_atom": 0.17, "unenhanced_sommerfeld_coefficient_mJ_per_K2_per_mol_of_atoms": 0.39, "density_g_per_cm3": 4.77, "volume_Å3_per_atom": 23.33, "magnetic_order": "none", "formation_energy_with_spin_orbit_eV_per_atom": 0.052, "band_gap_with_spin_orbit_eV": 0.0, "states_at_fermi_level_with_spin_orbit_per_eV_per_atom": 0.18, "dimensions_of_bonding": 2, "is_polar": true, "nearest_neighbours_Å": {"N–N": 1.1, "Zn–Zn": 2.6, "Zn–Sb": 2.67}, "neighbours": {"Zn1": "5 Zn (1 at 2.60, 2 at 2.71 and 2 at 3.28 Å) and 4 Sb (1 at 2.67, 2 at 2.77 and 1 at 2.79 Å)", "Zn2": "5 Zn (1 at 2.60, 2 at 2.71 and 2 at 3.28 Å) and 4 Sb (1 at 2.67, 2 at 2.77 and 1 at 2.79 Å)", "Sb1": "4 Zn (1 at 2.67, 2 at 2.77 and 1 at 2.79 Å)", "Sb2": "4 Zn (1 at 2.67, 2 at 2.77 and 1 at 2.79 Å)", "N1": "1 N at 1.10 Å", "N2": "1 N at 1.10 Å"}, "shortest_distances_of_other_pairs_Å": {"Sb–Sb": 3.28}, "lowest_mixture_of_other_formulas": [{"formula": "ZnSb2", "space_group": "P2_1/c", "share_of_atoms": 0.5, "formation_energy_eV_per_atom": -0.056, "structure_is_by_analogy": true}, {"formula": "Zn3N2", "space_group": "Ia-3", "share_of_atoms": 0.278, "formation_energy_eV_per_atom": -0.069, "structure_is_from": "the Materials Project"}, {"formula": "N2", "space_group": "P4_2/mnm", "share_of_atoms": 0.222, "formation_energy_eV_per_atom": -0.047, "structure_is_from": "the Materials Project"}], "energy_above_that_mixture_meV_per_atom": 110}, "notes_on_the_results": {"notes": ["The crystal's relaxation moved far from the starting structure.", "The strongest bonds, judged by their lengths, form layers and separate N₂ groups, and the shortest contact between those is N–N at 3.28 Å. That joins two of one kind.", "No lower state came from starting with parallel spins."]}, "run_times": {"relaxation_and_ground_state": ["The learned potential PET-MAD, first guess at the structure, which DFT may not use (6 atoms): 13 s on 4 vCPUs (AMD EPYC).", "r²SCAN+rVV10 single point, 2 runs (6 atoms): 12 s (288 k-points, light settings) and 36 s (60 k-points, spin-polarised) on 4 vCPUs (Intel Xeon).", "r²SCAN+rVV10 single point, 2 runs (6 atoms, 288 k-points, spin-polarised, light settings): 10 to 24 s each on 16 vCPUs.", "r²SCAN+rVV10 relaxation, unconverged (6 atoms, 288 k-points, 30 steps): 3.9 min on 16 vCPUs (Intel Xeon).", "r²SCAN+rVV10 relaxation, 2 runs (6 atoms): 3.9 min (768 k-points, 20 steps) and 6.7 min (288 k-points, 15 steps) on 16 vCPUs.", "r²SCAN+rVV10 single point with band energies (6 atoms, 400 k-points, bands at 446 k-points): 21 s on 16 vCPUs (Intel Xeon).", "r²SCAN+rVV10 single point with density of states (6 atoms, 144 k-points, 1,152-point k-mesh for the density of states): 12 s on 16 vCPUs (AMD EPYC).", "r²SCAN+rVV10+SOC single point with density of states (6 atoms, 144 k-points, 1,152-point k-mesh for the density of states): 49 s on 16 vCPUs (AMD EPYC).", "Together these used 4.4 vCPU-hours."]}}